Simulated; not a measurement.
{"formula": "Ni2SiO4", "space_group": "Pnma", "property": "barrier to an ion's migration", "of": {"ion": "Ni", "charge": 2, "mechanism": "vacancy", "path": "the easiest"}, "method": {"name": "r²SCAN+U (U = 2.4 eV on Ni) in a supercell, on paths from nudged elastic bands in the learned potential PET-OMat", "program": "The DFT code, with UPET 0.3.1 and ASE 3.30 for the paths", "known_error": "For doubly charged ions in magnets we have compared only two barriers with measurements, and r²SCAN+U was within the measured range for Co in CoO, and 0.4 eV above it for Ni in NiO, where half of that came from a saddle that ended in a higher electronic state."}, "notes": ["The barrier is the least energy, above the lowest form of one isolated vacancy, at which the hops that were found join into an endless path. The energy to make the vacancy, its binding to other defects, and zero-point motion are left out.", "The potential's own figures and the size corrections come from structures that the learned potential PET-OMat relaxed and DFT didn't. The potential was trained on PBE, and has no notion of charge.", "Each energy has its own size correction, for the strain between the defect and its periodic copies, which the potential finds in a cell of 224 atoms. The nearest copies lie hardly farther off in the larger cell, so it shows only part of the strain.", "An element's sites are numbered in the order in which the structure lists them.", "The search follows a limited number of forms and hops, and can miss a lower path.", "Fixed settings of the search for hops, unless a run says otherwise: BFGS relaxes the defect's forms to 0.015 eV/Å or for 150 steps, whichever comes first. Each hop is first relaxed halfway along, in up to 5 of the roomiest ways past the atoms in between. Only hops that may bear on a barrier, and a few more, get a band, by one of those ways. Another way gets one only if its middle lies below that band's top, so a lower way can be missed. A band starts with 5 to 9 images between its ends, and has springs of 1 eV/Å² and the improved tangent. FIRE moves it to 0.3 eV/Å or for 25 steps, and then, with its top image climbing and looser limits for the others, to 0.04 eV/Å or for 80 steps. A band that passes a resting place is split there. A top image that hasn't settled is then moved on its own, by BFGS. A hop is given up if its ends relax to other places, if over 0.12 eV/Å is left on its top image, or if an atom jumps over 2.2 Å between images. In a larger cell BFGS relaxes each form and saddle to 0.01 eV/Å or for 110 steps, with a saddle kept from moving along its unstable mode, or along its band if none is found. It counts as lost there if its fastest atom's distance to one of its 4 nearest neighbours changes by over 0.3 Å. Any band still running 120 minutes into the search is stopped, and so is any relaxation at 180 minutes.", "Fixed settings of the denser bands in PET-OMat: up to 12 hops that still have no saddle, and may decide the easiest path or the barrier that was asked for, get such bands from two starts, and keep the lower. Those have 7 to 35 images between their ends, whatever number the run has set, and springs of 5 eV/Å². FIRE moves them whole for up to 250 steps, and only then do their top images climb, by BFGS. They are given up 220 minutes into the search, and in this potential the search's other two limits on time are 180 minutes longer than usual.", "Fixed settings of DFT's correction of a hop: it takes up to 10 quasi-Newton steps, which start from the potential's force constants and move no atom over 0.2 Å. They end once the next is predicted to change the energy by under 0.02 eV, or 0.06 after the last that is allowed, and that change is added. A saddle whose first forces reach 0.15 eV/Å (rms) is also tested by a step off it, if any step is left.", "The remaining notes are on the crystal's structure and ground state.", "In our tests on oxides of divalent Mn or Ni, the gap in r²SCAN with a U was mostly too narrow, by up to 1.8 eV.", "r²SCAN+U can choose the wrong magnetic order, or give one to a crystal that really has none."], "caution": "Some of these results are doubtful; see the notes after them.", "structure": {"cell": {"a": 10.14, "b": 5.92, "c": 4.735}, "sites": [["Ni", "4a", 0, 0, 0], ["Ni", "4c", 0.2268, 0.25, 0.4928], ["Si", "4c", 0.4058, 0.25, 0.9267], ["O", "4c", 0.055, 0.25, 0.7171], ["O", "4c", 0.4065, 0.25, 0.2682], ["O", "8d", 0.163, 0.5301, 0.2744]], "relaxed_in": "r²SCAN+U (U = 2.4 eV on Ni)", "starting_structure": "a measured one from the Crystallography Open Database"}, "values": {"barrier_eV": 1.02, "path_crosses_the_crystal": "along b", "hops_calculated_in_DFT": [{"between": "Ni1 and Ni1", "length_Å": 2.96, "direction": "along b", "saddle_above_the_lowest_form_eV": 1.02}], "neighbours_of_the_moving_ion": {"at_the_limiting_saddle": "3 O at 1.87 to 1.95 Å", "nearest_other_atom_there": "O at 2.69 Å", "nearest_O_there_had_they_not_moved": "1.64 to 1.90 Å", "nearest_O_when_it_is_on_its_lattice_site": "6 at 2.07 to 2.11 Å"}, "size_correction_in_the_barrier_eV": -0.03, "by_the_learned_potential_alone": {"barrier_eV": 0.99, "energies_along_the_limiting_hop_without_size_correction_eV": [0.01, 0.19, 0.81, 1.02, 0.91, 1.02, 0.75, 0.18, 0.0], "limiting_hop_bows_by_Å": 0.8}}, "ground_state": {"method": "r²SCAN+U", "program": "dft", "energy_above_hull_meV_per_atom": 0, "magnetic_order": "antiferromagnetic"}, "notes_on_the_results": {"notes": ["The supercell has 112 atoms and repeats every 11.2 Å, with the crystal's lattice held. The vacancy is made by removing Ni²⁺, against a uniform background charge, so no polaron goes with it.", "As the potential relaxes it, without DFT, the vacancy is lowest at Ni1. It is 0.86 eV higher at Ni2.", "For the vacancy, DFT's energy is that of a structure which the potential relaxed and DFT didn't, since DFT's forces on it were already small.", "In the potential, and before any correction for the cell's size, the limiting hop has a resting place on the way, 0.12 eV below the saddle.", "The supercell's net moment is 2.0 μB with the vacancy at rest, and 2.0 at the saddle, where the moving Ni has 1.6. Each was started from one pattern of spins, and other states of the spins or orbitals, which weren't searched, could shift the barrier. Hops that differ only in the spins of their two sites count as one, so another of them may be lower.", "On the potential's vacancy and saddle, r²SCAN+U found forces of 0.08 eV/Å (rms). Relaxing the saddle in r²SCAN+U moved atoms by up to 0.05 Å. That took 1 step for the saddle.", "Of 7 candidate hops, the potential has a finished band for 4. With no correction for the cell's size, it has the limiting hop's top at 1.02 eV. The lowest hops that this calculation left to the potential are one from Ni1 to Ni2, of 3.14 Å along ⟨110⟩, with its top at 1.88 eV; one from Ni1 to Ni2, of 3.64 Å, at 1.91 eV; one from Ni1 to Ni2, of 3.59 Å along ⟨112⟩, at 2.03 eV. Those with no finished band include one from Ni2 to Ni2, of 3.82 Å, whose roughly relaxed middle lies at 2.94 eV.", "Joining hops into one network in all three directions takes 1.84 eV, by a calculation that rests partly on structures which only the potential relaxed.", "For such a defect a potential can be much farther from DFT than for a simple ion in a salt. To the potential this lattice is squeezed, with a mean pressure of 4.1 GPa, which can shift its own values. PET-OMat learned the oxides and fluorides of Ni with a Hubbard U. PET-OMat takes no spins as input, and learned mostly from parallel ones.", "In the supercell the potential has 1.02 eV for the saddle that limits its own easiest path, and on the same structures, with no atom moved, a second potential, MACE-MPA-0, has 1.09 eV."]}, "run_times": {"this_property": ["The learned potential PET-OMat, relaxations and nudged elastic bands for a vacancy's hops, then single points of the smaller cell in MACE-MPA-0 (111 atoms, at least 4 paths, minima and saddles relaxed again with 223 atoms): 11 min on 16 vCPUs (AMD EPYC).", "The learned potential PET-OMat, finite-difference Hessian to precondition DFT's steps, 2 runs (111 atoms): 88 to 89 s each on 4 vCPUs (AMD EPYC).", "r²SCAN+U single point, 3 runs (111 atoms, 1 k-point, spin-polarised, charged cell): 23 to 44 s each on 16 vCPUs (AMD EPYC), summing to 1.8 min.", "Together these used 3.7 vCPU-hours."]}}